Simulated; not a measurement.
{"formula": "Ru3AlSi2", "space_group": "P4/mmm", "property": "optical response and colour of a metal", "method": {"name": "r²SCAN", "program": "dft", "known_error": "In our tests on 21 metals, its reflectance near 633 nm missed the measured one by 4 percentage points in the median, but by 19 to 28 in copper, TiN and AuAl₂, and in an earlier test by 38 in VN."}, "notes": ["The spectrum is that of independent particles, without local fields or spin–orbit coupling. The free electrons' damping isn't calculated, but taken as 0.1 eV. The transitions between bands are smeared by 0.1 eV, and their lifetimes, which would smooth peaks and dips, are left out.", "A reflectance is a flat surface's at normal incidence, and the colour is that of its mirror reflection in daylight. They and ε are means over polarisations. The film is free-standing and has that mean ε, and the sunlight is AM1.5G. The sphere is far smaller than the wavelength, and a value for a range is a mean over photon energy. The dip is the lowest clear local minimum from 390 to 750 nm, and its place is only rough.", "The lowest plasmon is taken as the first energy at which ε₁ rises through zero with an ε₂ under 2, or under 5 if that zero is sharp. The strongest peak of energy loss can lie far higher."], "structure": {"cell": {"a": 2.925, "c": 8.829}, "sites": [["Ru", "1a", 0, 0, 0], ["Ru", "2g", 0, 0, 0.323], ["Al", "1d", 0.5, 0.5, 0.5], ["Si", "2h", 0.5, 0.5, 0.1697]], "relaxed_in": "r²SCAN", "starting_structure": "a calculated one from the Open Quantum Materials Database"}, "values": {"unscreened_plasma_energy_of_free_electrons_eV": 6.25, "least_unscreened_plasma_energy_over_polarisations_eV": 6.01, "polarisation_of_plasmon_and_onset": "none, as they are those of the mean ε", "lowest_plasmon_eV": 1.6, "interband_onset_eV": null, "width_of_clear_window_above_plasmon_eV": 0.0, "reflectance_percent": {"450 nm": 40, "550 nm": 35, "633 nm": 28, "650 nm": 26}, "permittivity_at_633_nm": {"ε1": 7.4, "ε2": 5.5}, "dip_in_reflectance": {"wavelength_nm": 720, "reflectance_percent": 20}, "interband_ε2": {"0.5 eV": 15, "0.75 eV": 4.3, "1 eV": 2.0, "1.25 eV": 1.3, "1.5 eV": 1.6, "2 eV": 5.5, "3 eV": 14, "5 eV": 7.8}, "colour_CIELAB": {"L*": 65, "a*": -4, "b*": -7, "C*": 8}, "sunlight_absorbed_by_an_opaque_piece_percent": 46, "daylight_through_a_10_nm_film_percent": 42, "width_of_hyperbolic_range_eV": 0.0, "absorption_of_a_small_sphere_in_water_um2_per_um3": {"400 to 700 nm": 9.8, "700 to 1350 nm": 15}, "mean_interband_ε2_from_800_to_2500_nm": 3.5}, "ground_state": {"method": "r²SCAN", "program": "dft", "energy_above_hull_meV_per_atom": 2, "magnetic_order": "none"}, "notes_on_the_results": {"notes": ["The free electrons' plasma energy is 6.25 eV (6.4 across c and 6.0 along c). With the transitions between bands, the lowest plasmon lies at 1.60 eV, where the mean ε₁ rises through zero and ε₂, with the free electrons' part, is 3.2. With such a loss a zero counts only if its width is under a fifth of its energy, and this one's width is 0.23 eV, which depends on the assumed damping. By axis, the lowest plasmons are: 1.64 eV across c and 1.52 eV along c.", "Up to 8 eV, the mean ε₂ of the transitions between bands has local peaks of 17 at 3.3 eV and 15 at 4.1 eV. It is already over 1 at 0.3 eV, the lowest energy that is looked at, so no onset is given. It is over 1 at the plasmon, so no clear window, in which it would stay under 1, opens there.", "At 633 nm, depending on the polarisation, it reflects 26% across c and 31% along c, a contrast of 5 points.", "Between 0.5 and 5 eV, a small sphere of it in water absorbs with its most prominent peak at 1.51 eV, where its cross-section for each volume is 48 μm² per μm³ and ε is −3.9 + 2.7i for the polarisation that absorbs most. By 5 eV that cross-section has risen further, to 58. The sphere's plasmon needs ε₁ near −3.5 and a small ε₂.", "From 4.32 eV to 4.72 eV, ε₁ is negative for one polarisation and positive for another, and that is the widest of several such stretches. But to count as hyperbolic it has to be larger in size than ε₂ in both, and no such range is 0.05 eV wide. Within that stretch it comes nearest at 4.60 eV, where ε is 0.69 + 11i across c and −0.65 + 10i along c."]}, "run_times": {"this_property": ["r²SCAN single point with independent-particle optics (6 atoms, 768 k-points, 40 empty bands): 9.1 min on 4 vCPUs (AMD EPYC)."]}}